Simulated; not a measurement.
{"conductor": "CuAl2 (θ phase)", "boundary": "Σ5 (310)[001] symmetric tilt boundary", "disorientation_deg": 36.9, "guest": "Sn in place of Cu", "series": ["The resistance that guests add to the Σ5 (310)[001] symmetric tilt boundary of CuAl2 (θ phase)", "The resistance that Sn adds to conductors' grain boundaries"], "method": "Landauer transmission at zero bias between two semi-infinite perfect crystals, from plane-wave PAW DFT in our DFT code, in r²SCAN, PBEsol and LAK (the meta-GGA of Lebeda, Aschebrock and Kümmel), all on one structure. The junction's potential comes from a slab of 162 atoms, with about 15 Å or more of each crystal, k-points that span 38 Å or more, a Gaussian smearing of 0.1 eV and no search for lower electronic states. Each crystal's potential comes from a bulk run of its own. The plane waves fade out smoothly around 450 eV in r²SCAN, 360 eV in PBEsol and 570 eV in LAK. The conductance per area, G, is averaged over the electrons' energies at 300 K, with the atoms at rest, and is summed over 1,308 inequivalent k-points in r²SCAN, which the program refined. With G₁ and G₂ the perfect crystals' ballistic conductances, the specific resistance is 1/G − (1/G₁ + 1/G₂)/2, a formula that takes the arriving electrons' directions to be randomised. 1 fΩ m² is 10⁻¹⁵ Ω m². Those sizes and methods are of the cell with 2.2 guests per nm². The clean boundary has the same cutoffs, in its own repeat.", "structure_found_by": "The clean boundary is flat, ordered and at 0 K. 829 trials on interatomic potentials, ranked by the learned potential PET-MAD, proposed its forms, at the crystal's own composition. r²SCAN relaxed the best in a periodic bicrystal, whose boundaries are about 13 Å apart, and this is the lowest that ended soundly, or the simplest that ties with it. It was then set between two perfect crystals at r²SCAN's lattice, which were held at the offset of that bicrystal's grains, and r²SCAN relaxed the 21 Å between them again, in a slab with about 7 Å or more of each. At 1.1 guests per nm², a learned potential proposed the guest's sites, r²SCAN relaxed 3 of them, and the lowest sound one was taken. Each denser cell starts from that site in a smaller repeat, with no new search, so it needn't be the lowest form at its coverage, and whether it would form wasn't calculated. Every cell was relaxed as a bicrystal with guests at one of its two boundaries, whose grains could part and slide, and then between perfect crystals as the clean one was. The guests are an ordered array, and not a random one. The dilute guest had no moment over 0.1 μB, so no cell has spin.", "tests": "On 15 ordered grain boundaries in 11 conductors, 25 Å of each crystal in the slab changed the resistance by at most 0.5%. Relaxing a region about 10 Å thicker around each of those boundaries changed its resistance by at most 2%. As a second code, SIESTA with TBtrans repeated 200 of our smaller ordered boundaries in PBEsol, on the same structures and by the same formula. Of those, 95 had a guest, and 183 were drawn at random. It gave no result on 2 more. Our DFT code's whole resistance differed from SIESTA's by a median 1.3%, and by at most 20%. In seven null tests, in which the guest was the host's own atom in a shaken supercell, the resistance came within 1.5% of the clean boundary's, and our margin for a real change is twice that. Without the refined run, what the guests add in the main method moved by a median 0.2% of the clean boundary's resistance, and by at most 3%, in 51 cells of 19 cases. A null test at copper's coherent twin was then 3.6% off, so without that run the margin is 7% at a boundary that reflects under a tenth.", "lab_check": "We found no usable measurement of what a known amount of an impurity adds to a boundary's resistance. On elemental metals' clean boundaries this method missed its lab check, as in earlier studies, since real polycrystals resisted up to several times as much.", "doubts": ["Some of these results are doubtful; see the notes after them."], "the_dilute_site": {"about": "In r²SCAN, PBEsol and RPBE, on r²SCAN's structures, scaled to each method's lattice, at a fixed length and at 0 K. A negative energy favours the boundary over the guest's lowest such site in the bulk. In 20 tests, twice the area moved such an energy by about 0.04 eV on average (3 to 6% of the mean size), and by 0.2 eV at most. The lab check above isn't of these energies.", "sort": "in place of Cu", "distance_from_the_boundary's_plane_A": 1.71, "segregation_energy_eV": {"r²SCAN": -0.34, "PBEsol": -0.24, "RPBE": -0.25}}, "by_coverage": [{"guests_per_nm2": 1.1, "guests'_spacing_along_their_rows_and_between_those_A": [9.6, 9.5], "doubts": ["Some of these results are doubtful; see the notes after them."], "results": {"r²SCAN": {"specific_resistance_fOhm_m2": 0.583, "conductance_per_fOhm_m2": 0.6015, "perfect_crystal's_ballistic_conductance_per_fOhm_m2": 0.926, "percent_of_channels_reflected": 35.1, "program's_estimate_of_the_k_sum's_error_in_the_conductance_percent": 0.8}, "PBEsol": {"specific_resistance_fOhm_m2": 0.528, "conductance_per_fOhm_m2": 0.6354, "perfect_crystal's_ballistic_conductance_per_fOhm_m2": 0.957, "percent_of_channels_reflected": 33.6, "program's_estimate_of_the_k_sum's_error_in_the_conductance_percent": 0.7}, "LAK": {"specific_resistance_fOhm_m2": 0.604, "conductance_per_fOhm_m2": 0.5873, "perfect_crystal's_ballistic_conductance_per_fOhm_m2": 0.91, "percent_of_channels_reflected": 35.5, "program's_estimate_of_the_k_sum's_error_in_the_conductance_percent": 0.8}}, "clean_boundary's_specific_resistance_fOhm_m2": {"r²SCAN": 0.502, "PBEsol": 0.447, "LAK": 0.524}, "added_resistance_fOhm_m2": {"r²SCAN": 0.081, "PBEsol": 0.081, "LAK": 0.08}, "added_as_percent_of_the_clean": {"r²SCAN": 16, "PBEsol": 18, "LAK": 15}, "agreement": "All 3 methods with a value have it raise the resistance, by 15% to 18%.", "in_r²SCAN": {"guest's_neighbours_within_1.25_times_its_shortest_bonds_A": {"Cu": [2.44, 2.57], "Al": [2.7, 2.8, 2.84, 2.84, 2.89, 2.91, 2.93]}, "widening_over_the_clean_boundary_A": 0.12, "grains'_slide_from_the_start_A": 0.1, "largest_change_in_a_distance_under_3.5_A_from_the_start_A": 0.07, "guest's_Bader_charge_e": -0.98}, "notes_on_the_results": {"doubts": ["In r²SCAN and PBEsol and LAK this cell or the clean one lacks the second, refined self-consistent run, so their difference is less sure."]}}, {"guests_per_nm2": 2.2, "guests'_spacing_along_their_rows_and_between_those_A": [4.8, 9.5], "doubts": ["Some of these results are doubtful; see the notes after them."], "results": {"r²SCAN": {"specific_resistance_fOhm_m2": 0.654, "conductance_per_fOhm_m2": 0.5761, "perfect_crystal's_ballistic_conductance_per_fOhm_m2": 0.924, "percent_of_channels_reflected": 37.7, "program's_estimate_of_the_k_sum's_error_in_the_conductance_percent": 0.8}, "PBEsol": {"specific_resistance_fOhm_m2": 0.596, "conductance_per_fOhm_m2": 0.6093, "perfect_crystal's_ballistic_conductance_per_fOhm_m2": 0.956, "percent_of_channels_reflected": 36.3, "program's_estimate_of_the_k_sum's_error_in_the_conductance_percent": 0.7}, "LAK": {"specific_resistance_fOhm_m2": 0.681, "conductance_per_fOhm_m2": 0.5612, "perfect_crystal's_ballistic_conductance_per_fOhm_m2": 0.908, "percent_of_channels_reflected": 38.2, "program's_estimate_of_the_k_sum's_error_in_the_conductance_percent": 0.8}}, "clean_boundary's_specific_resistance_fOhm_m2": {"r²SCAN": 0.502, "PBEsol": 0.447, "LAK": 0.524}, "added_resistance_fOhm_m2": {"r²SCAN": 0.151, "PBEsol": 0.149, "LAK": 0.157}, "added_as_percent_of_the_clean": {"r²SCAN": 30, "PBEsol": 33, "LAK": 30}, "agreement": "All 3 methods with a value have it raise the resistance, by 30% to 33%.", "in_r²SCAN": {"guest's_neighbours_within_1.25_times_its_shortest_bonds_A": {"Cu": [2.48, 2.53], "Al": [2.79, 2.83, 2.92, 2.93, 2.93, 3.0, 3.01]}, "widening_over_the_clean_boundary_A": 0.26, "grains'_slide_from_the_start_A": 0.63, "largest_change_in_a_distance_under_3.5_A_from_the_start_A": 0.58, "guest's_Bader_charge_e": -0.62}, "notes_on_the_results": {"doubts": ["From its start at the searched site the grains slid by 0.6 Å, and neighbours' distances changed by up to 0.6 Å. So the boundary has changed its form, and the added resistance includes that.", "In r²SCAN and PBEsol and LAK this cell or the clean one lacks the second, refined self-consistent run, so their difference is less sure."]}}], "the_boundary": {"about": "In r²SCAN, for the clean boundary in the periodic bicrystal. A bond joins unlike atoms within 3.2 Å. An atom is disturbed if its neighbours lie, as a root mean square, over a tenth of the shortest bond from their places in either grain.", "lattice_constants_A": [6.001, 6.001, 4.8], "energy_J_m2": 0.273, "excess_volume_A3_per_A2": 0.07, "repeat's_area_A2": 45.5, "the_boundary's_plane_is": "a mirror", "disturbed_atoms_per_nm2": 22.0, "net_bonds_missing_per_nm2": 0.0, "shortest_distances_A": {"bicrystal": {"Al–Al": 2.64, "Al–Cu": 2.38, "Cu–Cu": 2.35}, "bulk": {"Al–Al": 2.7, "Al–Cu": 2.56, "Cu–Cu": 2.4}}}, "structure_at_2.2_guests_per_nm2": {"guest's_place_among_the_atoms_between_counted_from_0": 28, "repeat_in_the_plane_A": [[4.7997, 0.0, 0.0], [2.3999, 9.4891, 0.0]], "lower_crystal": {"fills_the_heights_below_A": 2.853, "vectors_A": [[4.7997, 0.0, 0.0], [-2.3999, 9.4891, 0.0], [-2.3999, 3.7956, 1.8978]], "atoms_A": [["Cu", 5.979, 8.506, 3.802], ["Cu", 8.379, 8.506, 3.802], ["Al", 4.779, 5.055, 5.959], ["Al", 7.179, 10.059, 5.44], ["Al", 4.779, 8.246, 6.044], ["Al", 7.179, 6.868, 5.355]]}, "atoms_between_A": [["Al", 4.782, 3.066, 3.464], ["Al", 4.778, 6.272, 3.518], ["Cu", 5.986, 8.51, 3.788], ["Cu", 3.584, 8.51, 3.799], ["Al", 2.397, 1.255, 4.062], ["Al", 2.386, 4.428, 4.149], ["Al", 2.375, 6.865, 5.318], ["Al", 4.794, 0.56, 5.444], ["Cu", 1.197, 2.786, 5.705], ["Cu", 3.596, 2.786, 5.732], ["Al", 4.764, 5.038, 5.916], ["Al", 4.772, 8.261, 6.021], ["Al", 2.443, 1.131, 7.295], ["Al", 2.371, 4.379, 7.293], ["Cu", 5.951, 6.632, 7.509], ["Cu", 3.553, 6.613, 7.566], ["Al", 2.414, 8.856, 7.853], ["Al", 4.834, 2.415, 7.956], ["Al", 4.736, 4.907, 8.929], ["Al", 4.793, 8.107, 9.225], ["Cu", 1.303, 0.822, 9.553], ["Cu", 3.697, 0.826, 9.631], ["Al", 2.426, 3.062, 9.632], ["Al", 2.277, 6.431, 9.705], ["Cu", 5.857, 4.686, 11.078], ["Al", 4.957, 2.337, 11.159], ["Al", 2.822, 8.664, 11.237], ["Al", 5.308, 7.096, 11.728], ["Sn", 3.433, 4.758, 11.8], ["Al", 2.816, 0.697, 12.021], ["Al", 5.563, 3.907, 13.462], ["Cu", 6.503, 8.376, 13.515], ["Cu", 4.112, 8.405, 13.51], ["Al", 0.518, 1.121, 13.531], ["Al", 3.106, 2.839, 14.101], ["Al", 2.952, 6.276, 14.091], ["Al", 2.941, 0.437, 15.181], ["Al", 5.356, 6.875, 15.258], ["Cu", 4.219, 4.626, 15.538], ["Cu", 1.819, 4.617, 15.564], ["Al", 2.939, 8.655, 15.825], ["Al", 0.602, 2.393, 15.885], ["Al", 3.009, 6.25, 17.098], ["Al", 3.001, 3.048, 17.191], ["Cu", 4.177, 0.789, 17.411], ["Cu", 1.777, 0.781, 17.418], ["Al", 5.387, 8.046, 17.689], ["Al", 5.411, 4.854, 17.791], ["Al", 5.388, 2.423, 18.975], ["Al", 2.986, 8.735, 19.069], ["Cu", 1.802, 6.494, 19.322], ["Cu", 4.202, 6.496, 19.322], ["Al", 2.999, 4.26, 19.6], ["Al", 2.991, 1.05, 19.661], ["Al", 5.4, 8.126, 20.873], ["Al", 5.4, 4.933, 20.96], ["Cu", 4.196, 2.688, 21.21], ["Cu", 1.796, 2.687, 21.209], ["Al", 0.595, 0.449, 21.476], ["Al", 2.998, 6.745, 21.56], ["Al", 2.996, 4.326, 22.762], ["Al", 2.996, 1.132, 22.848], ["Cu", 4.195, 8.38, 23.111], ["Cu", 6.597, 8.38, 23.113], ["Al", 5.397, 6.142, 23.382], ["Al", 5.396, 2.941, 23.452]], "upper_crystal": {"fills_the_heights_above_A": 24.057, "vectors_A": [[-4.7997, 0.0, 0.0], [2.3999, -9.4891, 0.0], [2.3999, -3.7956, 1.8978]], "atoms_A": [["Cu", 1.798, 0.784, 17.415], ["Cu", -0.602, 0.784, 17.415], ["Al", 2.998, 4.235, 19.572], ["Al", 0.598, -0.769, 19.053], ["Al", 2.998, 1.044, 19.657], ["Al", 0.598, 2.422, 18.968]]}}, "notes_on_the_results": {"doubts": ["Its disturbed atoms lie in separate layers, or spread over more than 9 Å, so it may include a fault beside the named boundary, and its values are those of the whole."]}, "run_times": ["r²SCAN relaxation between two leads, in our DFT code (114 atoms): 16 s on one H200.", "r²SCAN relaxation of a bicrystal and its third vector, in our DFT code, 2 runs (84 to 168 atoms): 65 to 207 s each on 32 vCPUs (Intel Xeon).", "r²SCAN relaxation of a bicrystal and its third vector, in our DFT code, 2 runs (84 to 168 atoms): 10 to 11 s each on one H100.", "r²SCAN relaxation between two leads, in our DFT code, 2 runs (114 to 228 atoms): 91 to 223 s each on 32 vCPUs (AMD EPYC 9755).", "r²SCAN transmission in our DFT code, 2 runs (162 to 324 atoms): 82 to 340 s each on one H100.", "PBEsol transmission in our DFT code (324 atoms): 360 s on one H100.", "LAK transmission in our DFT code, 2 runs (162 to 324 atoms): 117 to 485 s each on one H100.", "PBEsol transmission in our DFT code, 2 runs (162 atoms): 914 to 4,490 s each on 32 vCPUs (AMD EPYC 9755, Intel Xeon).", "r²SCAN transmission in our DFT code (162 atoms): 3,068 s on 32 vCPUs (AMD EPYC 9755).", "LAK transmission in our DFT code (162 atoms): 2,311 s on 32 vCPUs (AMD EPYC)."]}